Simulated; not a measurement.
{"formula": "YRh3", "space_group": "R-3m", "property": "relaxed structure and formation energy", "method": {"name": "r²SCAN", "program": "dft", "known_error": "On alloys and other crystals with few anions or none in our tests, it missed measured formation enthalpies by 0.05 eV per atom and volumes by 1.5% on average. Its competing phases and elements may have used any of our builds. Put on one zero, their energies agreed within 0.13 meV per atom in nine of ten, but about one magnetic run in fifty ended in another state."}, "notes": ["A learned potential took the relaxation's first steps, and DFT finished it. No distortion of lower symmetry was looked for, except any that an order of spins or orbitals brings, so the crystal may be unstable against one.", "The hull is built from a list of measured and predicted phases of these elements, in the same method. Most of those were relaxed by a learned potential and then loosely by DFT, which in a few left the potential's cell as it was.", "In our tests the cohesive energies of 22 transition metals missed by 0.4 eV per atom on average, and a compound carries its elements' errors in proportion.", "The states at the Fermi level are averaged over about 0.1 eV.", "A label such as Y1 counts that element's sites, in the structure's order.", "The formation energy is relative to hcp Y (ferromagnetic in r²SCAN, unlike the real metal; the moments lower that metal by about 40 meV per Y atom) and fcc Rh."], "caution": "Some of these results are doubtful; see the notes after them.", "structure": {"cell": {"a": 5.224, "c": 26.06}, "sites": [["Y", "3a", 0, 0, 0], ["Y", "6c", 0, 0, 0.1387], ["Rh", "3b", 0, 0, 0.5], ["Rh", "6c", 0, 0, 0.3328], ["Rh", "18h", 0.1667, 0.8333, 0.2511]], "relaxed_in": "r²SCAN", "before_relaxation": {"source": "a calculated one from the Open Quantum Materials Database", "space_group": "R-3m", "cell": {"a": 5.252, "c": 26.252}, "sites": [["Y", "3a", 0, 0, 0], ["Y", "6c", 0, 0, 0.1389], ["Rh", "3b", 0, 0, 0.5], ["Rh", "6c", 0, 0, 0.333], ["Rh", "18h", 0.1667, 0.8333, 0.2508]]}}, "values": {"formation_energy_eV_per_atom": -0.592, "energy_above_hull_meV_per_atom": 6, "cohesive_energy_eV_per_atom": 5.7, "band_gap_eV": 0.0, "states_at_fermi_level_per_eV_per_atom": 0.91, "unenhanced_sommerfeld_coefficient_mJ_per_K2_per_mol_of_atoms": 2.14, "density_g_per_cm3": 9.65, "volume_Å3_per_atom": 17.11, "magnetic_order": "none", "dimensions_of_bonding": 3, "is_polar": false, "nearest_neighbours_Å": {"Rh–Rh": 2.61, "Y–Rh": 3.0}, "neighbours": {"Y1": "18 Rh (6 at 3.02 and 12 at 3.38 Å) and 2 Y at 3.61 Å", "Y2": "12 Rh (6 at 3.00, 3 at 3.10 and 3 at 3.30 Å) and 4 Y (3 at 3.35 and 1 at 3.61 Å)", "Rh1": "6 Rh at 2.67 Å and 6 Y at 3.10 Å [icosahedron]", "Rh2": "9 Rh (3 at 2.61, 3 at 2.63 and 3 at 3.02 Å) and 3 Y at 3.02 Å", "Rh3": "7 Rh (5 at 2.61, 1 at 2.63 and 1 at 2.67 Å) and 5 Y (2 at 3.00, 1 at 3.30 and 2 at 3.38 Å) [icosahedron]"}, "lowest_mixture_of_other_formulas": [{"formula": "YRh2", "space_group": "Fd-3m", "share_of_atoms": 0.75, "formation_energy_eV_per_atom": -0.774, "structure_is_from": "the Materials Project"}, {"formula": "Rh", "share_of_atoms": 0.25}], "energy_above_that_mixture_meV_per_atom": -11}, "measured": ["Measured on Rh3Y (phase not stated): band gap 0 eV (a metal, no gap).", "Measured on Rh3Y (CeNi3 type, P63/mmc): band gap 0 eV (a metal, no gap)."], "notes_on_the_results": {"notes": ["The crystal lies 6 meV per atom above another structure of this formula, one from the Materials Project in space group P6_3/mmc. That structure has a formation energy of −0.598 eV per atom and 17.1 Å³ per atom, and is listed with 24 atoms in its primitive cell. On its own mesh of k-points, that structure's gap is zero in r²SCAN.", "The relaxed crystal is itself among the listed phases, one built by analogy with a form of YIr₃.", "No lower state came from starting with parallel or opposed spins."]}, "run_times": {"relaxation_and_ground_state": ["The learned potential PET-MAD, first guess at the structure, which DFT may not use (12 atoms): 16 s on 4 vCPUs (AMD EPYC).", "r²SCAN single point, 18 runs (12 atoms): from 12 s (196 k-points, light settings) to 39 s (196 k-points, spin-polarised, light settings) on 4 vCPUs (AMD EPYC), summing to 6.9 min.", "r²SCAN single point, 3 runs (12 atoms, 196 k-points, spin-polarised, light settings): 16 to 30 s each on 16 vCPUs (AMD EPYC), summing to 64 s.", "r²SCAN relaxation (12 atoms, 196 k-points, 4 steps): 8 s on 16 vCPUs (AMD EPYC).", "r²SCAN single point with band energies (12 atoms, 256 k-points, bands at 150 k-points): 14 s on 16 vCPUs (AMD EPYC).", "Together these used 52 vCPU-minutes."]}}